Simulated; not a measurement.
{"formula": "La2CuGa", "space_group": "P4/mmm", "property": "Bader charges", "method": {"name": "r²SCAN, with Bader's analysis of the density", "program": "our DFT code", "known_error": "In our tests on over 100 crystals, our DFT code's and VASP's mean charges of an element differed by 0.01 e in the median, and by about 0.3 e at most, in perchlorates, where our DFT code's match a calculation with all the electrons."}, "notes": ["A Bader charge is not an oxidation state: in a salt it's usually smaller, and in an alloy it also counts how the atoms share the space.", "Our own script averages the atoms' charges, and gives any maximum of the density on a bond between two like atoms of a non-metal or metalloid to those atoms.", "Electrons between the atoms, as in an electride, count as an atom's unless the density has a maximum there."], "caution": "The crystal's structure or ground state is in some doubt; see the notes after the results.", "structure": {"cell": {"a": 3.676, "c": 7.565}, "sites": [["La", "2g", 0, 0, 0.2436], ["Cu", "1c", 0.5, 0.5, 0], ["Ga", "1d", 0.5, 0.5, 0.5]], "relaxed_in": "r²SCAN", "starting_structure": "a calculated one from the Alexandria database"}, "values": {"mean_charges_e": {"La": 1.19, "Cu": -1.14, "Ga": -1.24}, "mean_basin_volumes_Å3": {"La": 24.5, "Cu": 24.8, "Ga": 28.4}}, "ground_state": {"method": "r²SCAN", "program": "our DFT code", "energy_above_hull_meV_per_atom": 76, "magnetic_order": "ferromagnetic", "kind_of_order_is_decided_in_this_method": false}, "notes_on_the_results": {"notes": ["The remaining notes are on the crystal's structure and ground state.", "Another structure of this formula, one from Alexandria in space group Pmmn, lies 34 meV per atom below the crystal.", "DFT often gives a metal weak moments that the real one lacks, so this one's may not be real."]}, "run_times": {"this_property": ["Our DFT code, r²SCAN single point with Bader charges (4 atoms, 1,944 k-points, spin-polarised): 2.6 min on 4 vCPUs (Intel Xeon)."]}}